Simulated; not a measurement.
{"formula": "Ba2Zn3", "space_group": "Cmce", "property": "relaxed structure and formation energy", "method": {"name": "r²SCAN", "program": "dft", "known_error": "On alloys and other crystals with few anions or none in our tests, it missed measured formation enthalpies by 0.05 eV per atom and volumes by 1.5% on average. Its competing phases and elements may have used any of our builds. Put on one zero, their energies agreed within 0.13 meV per atom in nine of ten, but about one magnetic run in fifty ended in another state."}, "notes": ["A learned potential took the relaxation's first steps, and DFT finished it. No distortion of lower symmetry was looked for, except any that an order of spins or orbitals brings, so the crystal may be unstable against one.", "The hull is built from a list of measured and predicted phases of these elements, in the same method. Most of those were relaxed by a learned potential and then loosely by DFT, which in a few left the potential's cell as it was.", "The states at the Fermi level are averaged over about 0.1 eV.", "A label such as Zn1 counts that element's sites, in the structure's order.", "The formation energy is relative to bcc Ba and hcp Zn."], "values": {"formation_energy_eV_per_atom": -0.154, "energy_above_hull_meV_per_atom": 62, "cohesive_energy_eV_per_atom": 1.85, "band_gap_eV": 0.0, "states_at_fermi_level_per_eV_per_atom": 0.75, "unenhanced_sommerfeld_coefficient_mJ_per_K2_per_mol_of_atoms": 1.77, "density_g_per_cm3": 5.55, "volume_Å3_per_atom": 28.16, "magnetic_order": "none", "dimensions_of_bonding": 3, "is_polar": false, "nearest_neighbours_Å": {"Zn–Zn": 2.69, "Ba–Zn": 3.44}, "neighbours": {"Ba": "10 Zn (8 at 3.44 to 3.54 and 2 at 4.04 to 4.06 Å) and 4 Ba (2 at 3.78 and 2 at 3.79 Å)", "Zn1": "4 Zn at 2.76 Å and 8 Ba (4 at 3.44, 2 at 4.04 and 2 at 4.06 Å) [distorted icosahedron]", "Zn2": "4 Zn (2 at 2.69 and 2 at 2.76 Å) and 6 Ba (2 at 3.48, 2 at 3.52 and 2 at 3.54 Å)"}, "lowest_mixture_of_other_formulas": [{"formula": "BaZn5", "space_group": "Cmcm", "share_of_atoms": 0.533, "formation_energy_eV_per_atom": -0.26, "structure_is_from": "the Materials Project"}, {"formula": "Ba2Zn", "space_group": "I4/mmm", "share_of_atoms": 0.467, "formation_energy_eV_per_atom": -0.149, "structure_is_from": "the Materials Project"}], "energy_above_that_mixture_meV_per_atom": 55}, "structure": {"cell": {"a": 5.376, "b": 11.822, "c": 8.862}, "sites": [["Ba", "8f", 0, 0.1662, 0.4004], ["Zn", "4a", 0, 0, 0], ["Zn", "8e", 0.25, 0.4188, 0.25]], "relaxed_in": "r²SCAN", "before_relaxation": {"source": "a calculated one from the Alexandria database", "space_group": "Cmce", "cell": {"a": 5.627, "b": 11.71, "c": 8.978}, "sites": [["Ba", "8f", 0, 0.1639, 0.4041], ["Zn", "4a", 0, 0, 0], ["Zn", "8e", 0.25, 0.4168, 0.25]]}}, "notes_on_the_results": {"notes": ["The crystal lies 62 meV per atom above another structure of this formula, one from Alexandria in space group Immm. That structure has a formation energy of −0.215 eV per atom and 29.8 Å³ per atom, and is listed with 5 atoms in its primitive cell. On its own mesh of k-points, that structure's gap is zero in r²SCAN.", "No lower state came from starting with parallel or opposed spins."]}, "run_times": {"relaxation_and_ground_state": ["The learned potential PET-MAD, first guess at the structure, which DFT may not use (10 atoms): 11 s on 4 vCPUs (AMD EPYC).", "r²SCAN single point, 7 runs (10 atoms): from 18 s (120 k-points, light settings) to 64 s (120 k-points, spin-polarised, light settings) on 4 vCPUs (Intel Xeon), summing to 4.6 min.", "r²SCAN single point, 4 runs: from 10 s (10 atoms, 400 k-points) to 28 s (20 atoms, 60 k-points, spin-polarised, light settings) on 16 vCPUs (Intel Xeon), summing to 64 s.", "r²SCAN relaxation (10 atoms, 180 k-points, 7 steps): 19 s on 16 vCPUs (Intel Xeon).", "r²SCAN single point with band energies (10 atoms, 192 k-points, bands at 160 k-points): 22 s on 16 vCPUs (Intel Xeon).", "Together these used 47 vCPU-minutes."]}}